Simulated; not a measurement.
{"formula": "NaLiGeSe3", "space_group": "Cmcm", "property": "spin–orbit splittings at the band edges", "method": {"name": "r²SCAN with spin–orbit coupling", "program": "dft", "known_error": "In our tests on 11 semiconductors with no atom heavier than tellurium, r²SCAN's split-off energies were typically 5% under the measured ones (in Carrier and Wei, arXiv:cond-mat/0403409), while its gaps are usually too narrow, and its spin splittings have had only one test against measurement (Sakano et al., arXiv:1205.3005)."}, "notes": ["The bands, and so the gap, were made self-consistent with spin–orbit coupling, with no atom moved.", "The crystal has an inversion, which with time reversal keeps every level twofold, so no band's spins are split.", "Coordinates of k are in the reciprocal axes of the conventional cell."], "caution": "The crystal's structure or ground state is in some doubt; see the notes after the results.", "values": {"r²SCAN_gap_without_the_coupling_eV": 0.36, "r²SCAN_gap_with_the_coupling_eV": 0.37, "valence_top_at": "zone-boundary point k = (0, 1, 0)", "conduction_bottom_at": "Γ", "valence_spin_splitting_meV": 0, "valence_spin_splitting_coefficient_α_eV_Å": 0, "conduction_spin_splitting_meV": 0, "conduction_spin_splitting_coefficient_α_eV_Å": 0}, "structure": {"cell": {"a": 3.807, "b": 13.546, "c": 10.833}, "sites": [["Na", "4c", 0, 0.2421, 0.25], ["Li", "4a", 0, 0, 0], ["Ge", "4c", 0, 0.5414, 0.25], ["Se", "4c", 0, 0.9241, 0.25], ["Se", "8f", 0, 0.3654, 0.5739]], "relaxed_in": "r²SCAN+rVV10", "starting_structure": "a calculated one from the Alexandria database"}, "ground_state": {"method": "r²SCAN+rVV10", "program": "dft", "energy_above_hull_meV_per_atom": 53, "magnetic_order": "none"}, "notes_on_the_results": {"notes": ["Without the coupling, neither edge is a threefold level that lies clear of the other bands, so no split-off energy is given.", "The remaining notes are on the crystal's structure and ground state.", "In r²SCAN+rVV10, a gap as narrow as this crystal's is often half the real one, or less."]}, "run_times": {"this_property": ["r²SCAN single point, 2 runs (12 atoms): 14 s (48 k-points) and 27 s (180 k-points) on 4 vCPUs (Intel Xeon).", "r²SCAN single point with band energies (12 atoms, 96 k-points, bands at 99 k-points): 14 s on 16 vCPUs (Intel Xeon).", "r²SCAN single point with band energies (12 atoms, 96 k-points, bands at 8 k-points): 19 s on 4 vCPUs (Intel Xeon).", "r²SCAN+SOC single point with band energies (12 atoms, 81 k-points, with a search for the band edges over many further k-points): 27 s on 16 vCPUs (Intel Xeon).", "Together these used 15 vCPU-minutes."]}}